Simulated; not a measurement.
{"formula": "Ba2AgAuP2", "space_group": "P-6m2", "property": "orbital make-up of the electronic states", "method": {"name": "r²SCAN+rVV10, with Löwdin's projections of the states", "program": "our DFT code", "known_error": "In our tests on 61 crystals, our DFT code and VASP agreed within 0.05 eV on a centre and 1 point on a share nine times in ten, but another choice of orbitals often changes a share by 10 to 60% of itself, and typically moves a centre by 0.1 eV, or by 0.3 for an early metal's d and 0.7 for a metal's p."}, "notes": ["Our DFT code projects the states on free atoms' orbitals, made orthogonal by Löwdin's method, and our own script averages over energy, so counts and shares are approximate.", "A shell's centre is the mean energy of the middle 80% of its filled states, over all its element's atoms, and its marks are the means around their 10% and 90% points. Its count includes its share of the bonds, so a formally empty shell has one too.", "Energies are from the Fermi level, and states are counted down to −12 eV, or −17 for Ba 5p and P 3p. A shell may have gaps between its marks, so its centre is a mean and needn't be a level. Weight in a distant band can pull a mark far out, and the centre too.", "Densities of states are of both spins, and are converged to about 5%, except beside narrow peaks and in dips. Those at the Fermi level are averaged over about 0.1 eV, so beside a steep edge they take in its tail.", "The rest of the states lies in shells that aren't named, such as most elements' outer s, or in no orbital, as between the atoms. Most metals' empty p shells aren't projected on, so their neighbours' counts and shares take in part of that weight.", "The empty d shell of Ba is projected on for the shares, and not for the counts.", "The d shell of Ba is wide enough to take in part of the neighbours' states, so its weight at the Fermi level can be too high.", "These states are calculated without spin–orbit coupling, which would split Au 5d and Ba 5p."], "structure": {"cell": {"a": 4.445, "c": 8.951}, "sites": [["Ba", "2g", 0, 0, 0.2501], ["Ag", "1c", "1/3", "2/3", 0], ["Au", "1f", "2/3", "1/3", 0.5], ["P", "1d", "1/3", "2/3", 0.5], ["P", "1e", "2/3", "1/3", 0]], "relaxed_in": "r²SCAN+rVV10", "starting_structure": "a calculated one from the Open Quantum Materials Database"}, "values": {"filled_shells": {"Ba 5p": {"electrons_per_atom": 6.0, "centre_eV": -13.89, "lower_mark_eV": -14.2, "upper_mark_eV": -13.0}, "Ag 4d": {"electrons_per_atom": 9.8, "centre_eV": -5.41, "lower_mark_eV": -5.9, "upper_mark_eV": -4.3}, "Au 5d": {"electrons_per_atom": 9.7, "centre_eV": -5.19, "lower_mark_eV": -6.1, "upper_mark_eV": -3.7}, "P 3p": {"electrons_per_atom": 4.6, "centre_eV": -2.83, "lower_mark_eV": -6.0, "upper_mark_eV": -1.3}}, "states_at_the_fermi_level_per_eV_per_atom": 0.018, "mean_states_per_eV_per_atom_in_ranges_from_the_fermi_level": {"−1.5 to 0 eV": 0.21, "−0.3 to 0 eV": 0.025, "0 to 0.3 eV": 0.05, "0 to 1.5 eV": 0.43}, "shares_at_the_fermi_level_percent": {"P 3p": 47, "Ba 5d": 25, "Au 5d": 9, "Ag 4d": 4, "the rest": 15}, "states_at_the_fermi_level_per_eV_per_atom_of_its_element": {"Ba 5d": 0.013, "Ag 4d": 0.005, "Au 5d": 0.01, "P 3p": 0.025}}, "ground_state": {"method": "r²SCAN+rVV10", "program": "our DFT code", "energy_above_hull_meV_per_atom": 1, "magnetic_order": "none"}, "notes_on_the_results": {"notes": ["Within 1.5 eV of the Fermi level the density of states, per eV and atom and averaged over about 0.1 eV, is highest (1.12) at the lower end of that range. Within 1.5 eV of the Fermi level it is lowest (0.013) at −0.05 eV."]}, "run_times": {"this_property": ["Our DFT code, r²SCAN+rVV10 single point with density of states, 2 runs (6 atoms, 324 k-points, 2,312-point k-mesh for the density of states): 17 s each on 16 vCPUs (AMD EPYC).", "Of these, the runs added for the analysis of the shells (methods run: r²SCAN+rVV10) used 4.5 vCPU-minutes.", "Of these, the runs added for the analysis of the Fermi level (methods run: r²SCAN+rVV10) used 4.5 vCPU-minutes.", "A calculation may also rest on runs that weren't added for it."]}}